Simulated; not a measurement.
{"formula": "Hg4CdTe5", "space_group": "P3m1", "property": "orbital make-up of the electronic states", "method": {"name": "r²SCAN+rVV10, with Löwdin's projections of the states", "program": "our DFT code", "known_error": "In our tests on 61 crystals, our DFT code and VASP agreed within 0.05 eV on a centre and 1 point on a share nine times in ten, but another choice of orbitals often changes a share by 10 to 60% of itself, and typically moves a centre by 0.1 eV, or by 0.3 for an early metal's d and 0.7 for a metal's p."}, "notes": ["Our DFT code projects the states on free atoms' orbitals, made orthogonal by Löwdin's method, and our own script averages over energy, so counts and shares are approximate.", "A shell's centre is the mean energy of the middle 80% of its filled states, over all its element's atoms, and its marks are the means around their 10% and 90% points. Its count includes its share of the bonds, so a formally empty shell has one too.", "In our tests against measurement (in arXiv:1505.05245 and arXiv:2007.11150), r²SCAN put the d states of Zn and Cd 1.6 to 3.2 eV too high.", "Energies are from the Fermi level, and states are counted down to −17 eV. A shell may have gaps between its marks, so its centre is a mean and needn't be a level. Weight in a distant band can pull a mark far out, and the centre too.", "Densities of states are of both spins, and are converged to about 5%, except beside narrow peaks and in dips. Those at the Fermi level are averaged over about 0.1 eV, so beside a steep edge they take in its tail.", "The rest of the states lies in shells that aren't named, such as most elements' outer s, or in no orbital, as between the atoms. Most metals' empty p shells aren't projected on, so their neighbours' counts and shares take in part of that weight.", "These states are calculated without spin–orbit coupling, which would split Hg 5d and Te 5p."], "caution": "The crystal's structure or ground state is in some doubt; see the notes after the results.", "structure": {"cell": {"a": 4.606, "c": 37.833}, "sites": [["Hg", "1a", 0, 0, 0], ["Hg", "1a", 0, 0, 0.1999], ["Hg", "1a", 0, 0, 0.3996], ["Hg", "1a", 0, 0, 0.5996], ["Hg", "1a", 0, 0, 0.7998], ["Hg", "1b", "1/3", "2/3", 0.4995], ["Hg", "1b", "1/3", "2/3", 0.6997], ["Hg", "1b", "1/3", "2/3", 0.8999], ["Cd", "1b", "1/3", "2/3", 0.0997], ["Cd", "1b", "1/3", "2/3", 0.2994], ["Te", "1a", 0, 0, 0.0749], ["Te", "1a", 0, 0, 0.2747], ["Te", "1a", 0, 0, 0.4744], ["Te", "1a", 0, 0, 0.6745], ["Te", "1a", 0, 0, 0.8746], ["Te", "1b", "1/3", "2/3", 0.1745], ["Te", "1b", "1/3", "2/3", 0.3743], ["Te", "1b", "1/3", "2/3", 0.5744], ["Te", "1b", "1/3", "2/3", 0.7745], ["Te", "1b", "1/3", "2/3", 0.9747]], "relaxed_in": "r²SCAN+rVV10", "starting_structure": "a calculated one from the Alexandria database"}, "values": {"filled_shells": {"Hg 5d": {"electrons_per_atom": 10.0, "centre_eV": -7.05, "lower_mark_eV": -7.3, "upper_mark_eV": -6.3}, "Cd 4d": {"electrons_per_atom": 10.0, "centre_eV": -8.72, "lower_mark_eV": -8.9, "upper_mark_eV": -8.5}, "Te 5s": {"electrons_per_atom": 1.9, "centre_eV": -11.31, "lower_mark_eV": -11.8, "upper_mark_eV": -7.1}, "Te 5p": {"electrons_per_atom": 4.9, "centre_eV": -2.43, "lower_mark_eV": -5.9, "upper_mark_eV": -0.9}}, "states_at_the_fermi_level_per_eV_per_atom": 0.004, "mean_states_per_eV_per_atom_in_ranges_from_the_fermi_level": {"−1.5 to 0 eV": 0.57, "−0.3 to 0 eV": 0.095, "0 to 0.3 eV": 0.002, "0 to 1.5 eV": 0.033}, "shares_at_the_fermi_level_percent": {"Te 5p": 89, "Hg 5d": 9, "the rest": 2}, "states_at_the_fermi_level_per_eV_per_atom_of_its_element": {"Hg 5d": 0.001, "Cd 4d": 0.0, "Te 5s": 0.0, "Te 5p": 0.007}}, "ground_state": {"method": "r²SCAN+rVV10", "program": "our DFT code", "energy_above_hull_meV_per_atom": 8, "magnetic_order": "none"}, "notes_on_the_results": {"notes": ["Within 1.5 eV of the Fermi level the density of states, per eV and atom and averaged over about 0.1 eV, is highest (1.30) at −1.40 eV. It stays above half of that from −2.48 to −0.93 eV. Unaveraged, it is under 0.002, as in a gap or a very light band, from about +0.01 to +0.26 eV.", "The remaining notes are on the crystal's structure and ground state.", "The ground state's bands, in r²SCAN+rVV10, touch or overlap only slightly, and that functional can close a real gap."]}, "run_times": {"this_property": ["Our DFT code, r²SCAN+rVV10 single point with density of states (20 atoms, 243 k-points, 867-point k-mesh for the density of states): 2.6 min on 16 vCPUs (AMD EPYC)."]}}